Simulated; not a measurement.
{"formula": "LiTlSnBr6", "space_group": "P-31c", "property": "electric field gradients and quadrupole couplings", "method": {"name": "r²SCAN+rVV10", "program": "dft", "known_error": "In our tests on 74 crystals, 83 quadrupole couplings of various elements lay typically 10% from the measured ones, and within 25% four times in five, though small ones can be far off."}, "notes": ["The gradients are for atoms at rest. Vzz is the tensor's principal value of largest size. A coupling is the size of eQVzz/h, for the isotope's tabulated quadrupole moment Q (Stone, IAEA, INDC(NDS)-0833, 2021).", "Spin–orbit coupling is left out, which can move the gradients at and beside Tl and Sn. In our tests it moved some heavy elements' by next to nothing, and Bi's in Bi₂Se₃ by over half.", "We haven't compared a gradient at Tl with measurement, so the known error doesn't cover it.", "The remaining notes are on the crystal's structure and ground state.", "Without spin–orbit coupling, the gap in r²SCAN+rVV10 of a halide of Tl or Pb is typically about 10% too narrow."], "structure": {"cell": {"a": 6.912, "c": 14.061}, "sites": [["Li", "2c", "1/3", "2/3", 0.25], ["Tl", "2b", 0, 0, 0], ["Sn", "2d", "2/3", "1/3", 0.25], ["Br", "12i", 0.0095, 0.3739, 0.6415]], "relaxed_in": "r²SCAN+rVV10", "starting_structure": "a calculated one from the Alexandria database"}, "values": {"sites": {"Li": {"Vzz_1e21_V_per_m2": 0.008, "asymmetry": 0.0, "isotope": "7Li", "quadrupole_coupling_size_MHz": 0.0075, "highest_NQR_line_MHz": 0.0037}, "Tl": {"Vzz_1e21_V_per_m2": -4.05, "asymmetry": 0.0}, "Sn": {"Vzz_1e21_V_per_m2": -0.28, "asymmetry": 0.0}, "Br": {"Vzz_1e21_V_per_m2": 37.6, "asymmetry": 0.26, "Vzz_axis": "towards a neighbouring Sn", "isotope": "79Br", "quadrupole_coupling_size_MHz": 281, "highest_NQR_line_MHz": 142}}}, "ground_state": {"method": "r²SCAN+rVV10", "program": "dft", "energy_above_hull_meV_per_atom": 51, "magnetic_order": "none"}, "notes_on_the_results": {"notes": ["By Löwdin's projections, Br's p orbital along the axis of Vzz holds 1.55 electrons, and the two across it 1.91 each on average. These counts move charge from anions to cations, so they compare only between sites with like neighbours, and to about 0.03 electron. In our tests such counts followed large changes of a gradient, but not always those of about 10%."]}, "run_times": {"this_property": ["r²SCAN+rVV10 single point with electric field gradients (18 atoms, 75 k-points): 6 s on 16 vCPUs (AMD EPYC).", "r²SCAN+rVV10 single point (18 atoms, 75 k-points): 6 s on 16 vCPUs (AMD EPYC).", "Together these used 3.2 vCPU-minutes."]}}